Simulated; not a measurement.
{"formula": "Al4SiO8", "space_group": "C2/m", "property": "doping limits", "method": {"name": "r²SCAN supercells of the charged native defects, at one k-point, corrected for their size, and set against HSE06's band edges", "program": "VASP 6.6.1, with our DFT code for the band edges and the permittivity, and pydefect 0.10.1 for the correction", "known_error": "Where two crystals' limits differed by 0.75 eV or more, the one with the lower value had reached the higher measured carrier density in 26 of 26 p-type pairs, mostly against three oxides, and 36 of 47 n-type ones, and in wide gaps the limits can be too hopeful by 0.7 eV or more."}, "notes": ["The limits are from vacancies of Al, Si and O; interstitial Al, Si and O; the antisites O on Al, O on Si, Al on O, Si on O, Si on Al and Al on Si. Of the sites of O, only three were calculated. Net charges are in brackets, with any spin. With its electrons paired, each is taken at its usual charges, or, if it has none, at growing charges of both signs, up to one that is too great for it, and beyond 4 only as far as its ions' full charges lead. Unpaired electrons are tried where one of those states has a level for them. A listed state needn't be the defect's stable one anywhere in the gap, and at a high charge may include carriers that the host traps beside it. The supercell has 104 atoms, and its images lie 10.7 Å apart. There, at one mean-value k-point, away from Γ, VASP relaxed 136 defect structures with PBEsol, and then, with r²SCAN, each defect's best at each charge that it held. A relaxation stops, often at its first step in the second functional, once it is predicted to gain under 4 meV more in the first or 8 meV in the second, and that gain is counted. One that runs out of steps may have up to 50 meV left. The size correction (after Kumagai and Oba) uses a static permittivity of 7.1 to 10.0 by axis.", "A limit is the Fermi level at which the first of these native defects costs nothing, and says nothing of whether a dopant dissolves or is shallow.", "The remaining notes are on the crystal's structure and ground state.", "The gap in r²SCAN is typically 20 to 30% too narrow, by our tests."], "caution": "Some of these results are doubtful; see the notes after them.", "structure": {"cell": {"a": 11.779, "b": 2.854, "c": 9.036, "beta": 125.56}, "sites": [["Al", "4i", 0.2415, 0, 0.6399], ["Al", "4i", 0.4611, 0, 0.2804], ["Si", "2a", 0, 0, 0], ["O", "4i", 0.1116, 0, 0.6974], ["O", "4i", 0.1577, 0, 0.2116], ["O", "4i", 0.3558, 0, 0.5391], ["O", "4i", 0.4427, 0, 0.0728]], "relaxed_in": "r²SCAN", "starting_structure": "a calculated one from the Open Quantum Materials Database"}, "values": {"host_band_gap_eV": 6.63, "p_type_limit_above_valence_band_eV": 1.68, "n_type_limit_below_conduction_band_eV": 2.76, "growth_for_these_limits": "the best for each doping", "are_only_lower_bounds": true}, "ground_state": {"method": "r²SCAN", "program": "our DFT code", "energy_above_hull_meV_per_atom": 61, "magnetic_order": "none"}, "notes_on_the_results": {"notes": ["Aligned by the mean electrostatic potential, HSE06's valence-band top lies 0.94 eV below r²SCAN's, and its conduction-band bottom 0.15 eV above r²SCAN's, whose gap is 5.54 eV with the supercell's settings. The chemical potentials are bounded by the crystal's competing phases, calculated in our DFT code with r²SCAN at 0 K, and by O₂ at 1000 K and 1 bar, with free energies from CODATA and the NIST-JANAF tables. Any lower form of its own formula is ignored. These energies put the crystal 61 meV per atom above its competing phases of other formulas, so it is taken as level with them, which narrows the chemical potentials' range or fixes them. No growth is in equilibrium with so unstable a crystal. Its own atoms' chemical potentials are on average 0.06 eV higher than those that are used, and one element's may be many times that, which could shift a limit either way.", "p-type limit: 1.68 eV, counted from the valence-band top into the gap. With the Fermi level there, Si on Al (+) costs nothing. This is with chemical potentials, counted from the elements at 0 K, of −6.62 eV for Al, −6.91 eV for Si and −1.10 eV for O, in equilibrium with O₂ gas at 1000 K and 1 bar, solid Al₂O₃ from the Materials Project and solid Al₂SiO₅ from the Materials Project.", "In that growth, with the Fermi level at the valence-band top, the formation energies, in the order in which the donors would pin it, are −1.68 eV for Si on Al (+), −1.78 eV for interstitial Al (3+), −1.05 eV for the O vacancy (2+), −1.25 eV for interstitial Si (4+), −1.21 eV for Al on O (5+), 0.20 eV for Si on O (6+), 1.54 eV for Si on O (5+, spin 1/2), 1.54 eV for Al on O (4+, spin 1/2), 2.24 eV for Si on O (4+), 2.12 eV for interstitial Si (3+, spin 1/2), 3.13 eV for Al on O (3+), 2.60 eV for interstitial Al (2+, spin 1/2), 6.62 eV for Si on O (3+, spin 1/2), 2.87 eV for the O vacancy (+, spin 1/2), 7.82 eV for Al on O (2+, spin 1/2), 8.69 eV for Si on O (2+), 6.88 eV for O on Al (+), 8.08 eV for O on Si (+, spin 3/2), 11.59 eV for Al on O (+) and 12.45 eV for Si on O (+, spin 1/2). Si on Al (+) has 4 O at 1.64 to 1.67 Å, where Al had 4 O at 1.74 to 1.80 Å.", "n-type limit: 2.76 eV, counted from the conduction-band bottom into the gap. With the Fermi level there, Al on Si (−) costs nothing. This is with chemical potentials, counted from the elements at 0 K, of −1.44 eV for Al, 0.00 eV for Si and −4.56 eV for O, in equilibrium with elemental Si, solid Al₂O₃ from the Materials Project and solid Al₂SiO₅ from the Materials Project.", "In that growth, with the Fermi level at the conduction-band bottom, the formation energies, in the order in which the acceptors would pin it, are −2.76 eV for Al on Si (−), −3.49 eV for the Al vacancy (3−), −1.47 eV for interstitial O (2−), −0.98 eV for the Si vacancy (4−), −0.93 eV for O on Si (6−), −0.02 eV for O on Al (5−), 0.47 eV for the Al vacancy (2−, spin 1/2), 1.40 eV for O on Si (5−, spin 1/2), 1.90 eV for O on Al (4−, spin 1/2), 1.91 eV for the Si vacancy (3−, spin 1/2), 4.04 eV for Si on O (4−), 4.61 eV for O on Si (4−), 3.66 eV for Si on O (3−, spin 1/2), 5.51 eV for Al on O (4−, spin 1/2), 4.18 eV for O on Al (3−), 5.25 eV for Al on O (3−), 4.15 eV for Si on O (2−), 7.33 eV for O on Si (3−, spin 1/2), 5.45 eV for Al on O (2−, spin 1/2), 2.87 eV for interstitial O (−, spin 1/2), 7.60 eV for O on Al (2−, spin 1/2), 10.65 eV for O on Si (2−), 5.80 eV for Si on O (−, spin 1/2), 6.66 eV for Al on O (−), 11.21 eV for O on Al (−) and 14.55 eV for O on Si (−, spin 1/2). Where a defect costs more at a greater charge, by these energies it never takes that charge with the Fermi level in the gap. For a lower form of O on Al (5−) there is only a rough estimate from PBEsol, by which it would pin the Fermi level later. Al on Si (−) has 6 O at 1.79 to 1.97 Å, where Si had 6 O at 1.72 to 1.86 Å.", "HSE06 often falls short in a gap this wide. DD-RSH-CAM, a hybrid whose exact exchange follows the crystal's screening in r²SCAN, puts the band edges 8.9 eV apart, by our DFT code and without spin–orbit coupling. In oxides that is often 0.5 eV or more too wide. With its edges in place of HSE06's, the same defects would give a p-type limit of 3.34 eV and an n-type limit of 3.36 eV. That can't be trusted across so large a difference, but the limits from HSE06 are probably too hopeful.", "O on Al (3+), O on Al (2+) and O on Si (2+) are left out, since each doesn't hold that charge here, and takes electrons from the valence band or from distant atoms. Whether a defect holds a charge was tested only in PBEsol or r²SCAN, so a state that is left out might be held with the Fermi level between r²SCAN's band edge and HSE06's."]}, "run_times": {"this_property": ["Our DFT code, r²SCAN single point (13 atoms, 80 k-points): 5 s on 4 vCPUs (Intel Xeon 6975P-C).", "Our DFT code, HSE06 single point with band energies (13 atoms, 48 k-points, bands at 1 k-point): 3.9 min on 16 vCPUs (AMD EPYC).", "Our DFT code, r²SCAN single point with band energies (13 atoms, 144 k-points, bands at 4 k-points): 7 s on 4 vCPUs (AMD EPYC).", "Our DFT code, r²SCAN DFPT Γ-point phonons, permittivity and Born charges with their ground state (13 atoms, 80 k-points, further k-points of its own for the field's response): 16 s on 16 vCPUs (AMD EPYC).", "pydefect, finite-size charge corrections, 183 runs: 2 to 3 s each on 4 vCPUs, summing to 7.0 min.", "Our DFT code, r²SCAN DFPT permittivity and Born charges with their ground state (13 atoms, 80 k-points, further k-points of its own for the field's response): 5 s on 16 vCPUs (AMD EPYC).", "Our DFT code, RPA@r²SCAN dielectric matrix at one q-point with its ground state (13 atoms, 5 k-points, 1,109 empty bands, 150 eV screening cutoff): 6 s on 16 vCPUs (AMD EPYC).", "Our DFT code, DD-RSH-CAM single point (13 atoms, 48 k-points): 2.6 min on 16 vCPUs (AMD EPYC).", "Our DFT code, DD-RSH-CAM's screened stand-in single point with band energies (13 atoms, 48 k-points, bands at 1 k-point): 2.4 min on 16 vCPUs (AMD EPYC).", "Its runs, timed or not, include those on the perfect crystal, and any on an element, but not those behind its hull of competing phases."]}}